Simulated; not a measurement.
{"formula": "Sr6AsP3", "space_group": "P2_1/c", "property": "orbital make-up of the electronic states", "method": {"name": "r²SCAN+rVV10, with Löwdin's projections of the states", "program": "our DFT code", "known_error": "In our tests on 61 crystals, our DFT code and VASP agreed within 0.05 eV on a centre and 1 point on a share nine times in ten, but another choice of orbitals often changes a share by 10 to 60% of itself, and typically moves a centre by 0.1 eV, or by 0.3 for an early metal's d and 0.7 for a metal's p."}, "notes": ["Our DFT code projects the states on free atoms' orbitals, made orthogonal by Löwdin's method, and our own script averages over energy, so counts and shares are approximate.", "A shell's centre is the mean energy of the middle 80% of its filled states, over all its element's atoms, and its marks are the means around their 10% and 90% points. Its count includes its share of the bonds, so a formally empty shell has one too.", "Energies are from the valence-band top, and states are counted down to −17 eV. A shell may have gaps between its marks, so its centre is a mean and needn't be a level. Weight in a distant band can pull a mark far out, and the centre too.", "The shares of the highest filled and the lowest empty state are means over any states that are degenerate with them. Those within 0.3 eV can differ, since a flatter band nearby can outweigh that state.", "The empty d shell of Sr is projected on for the shares, and not for the counts.", "The d shell of Sr is wide enough to take in part of the neighbours' states, so its weight in the filled states can be too high.", "The remaining notes are on the crystal's structure and ground state.", "The gap in r²SCAN+rVV10 is typically 20 to 30% too narrow, by our tests."], "caution": "Some of these results are doubtful; see the notes after them.", "structure": {"cell": {"a": 7.652, "b": 8.015, "c": 13.139, "beta": 123.58}, "sites": [["Sr", "4e", 0.0989, 0.0869, 0.2518], ["Sr", "4e", 0.292, 0.6891, 0.0975], ["Sr", "4e", 0.3856, 0.1765, 0.0541], ["As", "2a", 0, 0, 0], ["P", "2d", 0.5, 0, 0.5], ["P", "4e", 0.2889, 0.0697, 0.7706]], "relaxed_in": "r²SCAN+rVV10", "starting_structure": "a calculated one from the Alexandria database"}, "values": {"filled_shells": {"As 4s": {"electrons_per_atom": 1.8, "centre_eV": -8.89, "lower_mark_eV": -9.0, "upper_mark_eV": -8.5}, "As 4p": {"electrons_per_atom": 5.0, "centre_eV": -0.76, "lower_mark_eV": -1.7, "upper_mark_eV": -0.1}, "P 3p": {"electrons_per_atom": 4.9, "centre_eV": -0.75, "lower_mark_eV": -1.6, "upper_mark_eV": -0.2}}, "shares_within_0.3_eV_of_the_valence_band_top_percent": {"P 3p": 53, "As 4p": 23, "Sr 4d": 21, "the rest": 3}, "shares_within_0.3_eV_of_the_conduction_band_bottom_percent": {"Sr 4d": 28, "P 3p": 8, "As 4s": 4, "As 4p": 1, "the rest": 59}, "shares_of_the_highest_filled_state_percent": {"As 4p": 41, "P 3p": 38, "Sr 4d": 18, "the rest": 3}, "shares_of_the_lowest_empty_state_percent": {"Sr 4d": 22, "As 4s": 5, "P 3p": 4, "the rest": 70}}, "ground_state": {"method": "r²SCAN+rVV10", "program": "our DFT code", "energy_above_hull_meV_per_atom": 64, "magnetic_order": "none"}, "notes_on_the_results": {"notes": ["The rest of the states lies in shells that aren't named, such as most elements' outer s, or in no orbital, as between the atoms. At the conduction-band bottom it is so large that the named shells are a poor description. Most metals' empty p shells aren't projected on, so their neighbours' counts and shares take in part of that weight."]}, "run_times": {"this_property": ["Our DFT code, r²SCAN+rVV10 single point with density of states, 2 runs (20 atoms, 36 k-points, 280-point k-mesh for the density of states): 61 to 78 s each on 16 vCPUs (AMD EPYC).", "Of these, the runs added for the analysis of the shells (methods run: r²SCAN+rVV10) used 16 vCPU-minutes.", "Of these, the runs added for the analysis of the band edges (methods run: r²SCAN+rVV10) used 21 vCPU-minutes.", "A calculation may also rest on runs that weren't added for it."]}}